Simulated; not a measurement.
{"formula": "CuInTe2", "space_group": "Pmn2_1", "property": "phonon spectrum", "method": {"name": "harmonic phonons by finite displacements in r²SCAN+rVV10", "program": "The DFT code for the forces and phonopy 4.13 for the dynamical matrices, with our own scripts for the force constants, their interpolation and the sums", "known_error": "In our tests on crystals that r²SCAN makes metals without moments, the entropy at 298 K was typically 2% from the measured one and at worst 13% too low (13 crystals), the highest optical frequency at Γ, without any longitudinal shift, typically 4% and at worst 14% (14), and the zone's boundary wasn't tested. Those tests had phonopy's usual interpolation, and not this one, which hasn't been tested against measurement. It's least sure for the softest sound waves, which it can make too stiff or too soft, and so for the displacements, above all in layers, chains or molecules."}, "notes": ["The force constants are from frozen waves at 8 distinct wavevectors, on a superlattice that is at least 8 Å across. The softest waves were calculated again with more k-points.", "The electrons are smeared by 0.15 eV, which weakens any anomaly that comes from the Fermi surface.", "On a superlattice under 10 Å across the displacements may be off by 5% or more, since it has few of the long waves on which they rest.", "The sums over the modes are given whether or not the crystal survives to each temperature, and leave out anharmonicity, thermal expansion and the electrons' part.", "The k-points can move a metal's low modes far: in our tests a denser mesh raised one by half in one metal, and made a large imaginary one real in another.", "An instability that the Fermi surface causes between the calculated wavevectors could be missed, as could a weak one to a uniform strain.", "The Debye temperature is that of a Debye spectrum with the same mean frequency, and can lie far from the usual one, which rests on the sound waves.", "Wavevectors q are in the reciprocal axes of the conventional cell.", "The values leave out spin–orbit coupling.", "The remaining notes are on the crystal's structure and ground state.", "r²SCAN+rVV10 puts Cu's and Ag's filled d levels too high, so such a compound's gap is typically 0.6 to 1.1 eV too narrow, and can close."], "caution": "Some of these results are doubtful; see the notes after them.", "structure": {"cell": {"a": 4.399, "b": 8.812, "c": 6.174}, "sites": [["Cu", "2a", 0, 0.1095, 0], ["In", "2a", 0, 0.6461, 0.0336], ["Te", "2a", 0, 0.3549, 0.2373], ["Te", "2a", 0, 0.9, 0.2892]], "relaxed_in": "r²SCAN+rVV10", "starting_structure": "a calculated one from the Alexandria database"}, "values": {"has_imaginary_modes": false, "highest_frequency_cm-1": 194, "optical_frequencies_at_gamma_cm-1": [39, 40, 44, 44, 61, 65, 102, 103, 129, 135, 136, 143, 143, 153, 156, 162, 171, 180, 180, 189, 190], "frequencies_at_zone_boundary_cm-1": {"q = (0, 1/2, 0)": [25, 25, 35, 38, 43, 45, 61, 62, 67, 71, 122, 126, 126, 136, 143, 143, 153, 159, 163, 170, 180, 180, 192, 194], "q = (0, 0, 1/2)": [32, 32, 34, 34, 40, 40, 42, 42, 83, 83, 120, 120, 139, 139, 143, 143, 159, 159, 167, 167, 180, 180, 191, 191], "q = (1/2, 0, 1/2)": [33, 33, 36, 36, 60, 60, 64, 64, 114, 114, 124, 124, 139, 139, 150, 150, 155, 155, 160, 160, 174, 174, 187, 187], "q = (0, 1/2, 1/2)": [34, 34, 39, 39, 43, 43, 47, 47, 96, 96, 104, 104, 138, 138, 143, 143, 160, 160, 166, 166, 180, 180, 192, 192], "q = (1/2, 0, 0)": [38, 38, 47, 47, 47, 47, 62, 62, 103, 103, 134, 134, 141, 141, 148, 148, 156, 156, 160, 160, 174, 174, 189, 189], "q = (1/2, 1/2, 1/2)": [46, 46, 47, 47, 58, 58, 63, 63, 107, 107, 122, 122, 139, 139, 150, 150, 155, 155, 159, 159, 174, 174, 190, 190], "q = (1/2, 1/2, 0)": [47, 47, 50, 50, 56, 56, 60, 60, 105, 105, 122, 122, 143, 143, 149, 149, 156, 156, 161, 161, 174, 174, 190, 190]}, "dispersion_cm-1": {"(ζ, 0, 0)": {"ζ = 0": [0, 0, 0, 39, 40, 44, 44, 61, 65, 102, 103, 129, 135, 136, 143, 143, 153, 155, 162, 171, 180, 180, 189, 190], "ζ = 1/8*": [14, 16, 33, 43, 46, 47, 51, 61, 63, 104, 106, 128, 135, 136, 145, 145, 153, 155, 161, 171, 179, 180, 189, 190], "ζ = 1/4*": [25, 30, 43, 50, 51, 52, 58, 66, 69, 111, 115, 125, 135, 138, 147, 148, 152, 154, 158, 171, 177, 179, 188, 190], "ζ = 3/8*": [34, 39, 43, 46, 51, 51, 55, 71, 88, 112, 129, 129, 136, 146, 147, 148, 151, 156, 157, 170, 173, 177, 188, 189], "ζ = 1/2": [38, 38, 47, 47, 47, 47, 62, 62, 103, 103, 134, 134, 141, 141, 148, 148, 156, 156, 160, 160, 174, 174, 189, 189]}, "(0, ζ, 0)": {"ζ = 0": [0, 0, 0, 39, 40, 44, 44, 61, 65, 102, 103, 129, 135, 136, 143, 143, 153, 155, 162, 171, 180, 180, 189, 190], "ζ = 1/8*": [7, 10, 18, 37, 41, 44, 46, 59, 66, 95, 109, 129, 134, 136, 143, 143, 153, 156, 162, 171, 180, 180, 189, 190], "ζ = 1/4*": [14, 19, 33, 35, 42, 45, 48, 57, 69, 86, 115, 127, 132, 136, 143, 143, 153, 157, 162, 171, 180, 180, 190, 192], "ζ = 3/8*": [19, 28, 29, 43, 44, 45, 50, 60, 70, 76, 120, 126, 129, 136, 143, 143, 153, 159, 163, 170, 180, 180, 191, 193], "ζ = 1/2": [25, 25, 35, 38, 43, 45, 61, 62, 67, 71, 122, 126, 126, 136, 143, 143, 153, 159, 163, 170, 180, 180, 192, 194]}, "(0, 0, ζ)": {"ζ = 0": [0, 0, 0, 39, 40, 44, 44, 61, 65, 102, 103, 129, 135, 136, 143, 143, 153, 155, 162, 171, 180, 180, 189, 190], "ζ = 1/8*": [12, 13, 23, 39, 39, 44, 44, 57, 61, 105, 106, 125, 135, 137, 143, 143, 154, 157, 162, 171, 180, 180, 189, 190], "ζ = 1/4*": [22, 25, 37, 37, 40, 45, 45, 48, 54, 108, 113, 118, 136, 138, 143, 143, 156, 158, 164, 170, 180, 180, 190, 191], "ζ = 3/8*": [30, 34, 34, 37, 37, 39, 44, 47, 66, 99, 118, 119, 138, 139, 142, 143, 158, 159, 165, 169, 180, 180, 191, 191], "ζ = 1/2": [32, 32, 34, 34, 40, 40, 42, 42, 83, 83, 120, 120, 139, 139, 143, 143, 159, 159, 167, 167, 180, 180, 191, 191]}}, "density_of_states": {"bin_width_cm-1": 10, "percent_of_modes": [0, 0, 2, 8, 11, 8, 6, 1, 1, 2, 3, 4, 4, 7, 9, 11, 5, 8, 6, 4]}, "mean_frequency_cm-1": 114, "mean_frequency_by_element_cm-1": {"Cu": 123, "In": 111, "Te": 112}, "debye_temperature_of_the_mean_frequency_K": 219, "widest_gap_cm-1": 7, "branch_groups": [{"branches": 22, "range_cm-1": [0, 180], "kinetic_energy_percent": {"Te": 50, "Cu": 27, "In": 22}}, {"branches": 2, "range_cm-1": [187, 194], "kinetic_energy_percent": {"In": 53, "Te": 46}}], "zero_point_energy_meV_per_atom": 21.3, "vibrational_free_energy_meV_per_atom": {"50 K": 20, "100 K": 12, "200 K": -16, "298 K": -56, "600 K": -224, "1000 K": -506}, "vibrational_entropy_J_per_K_mol_atoms": {"50 K": 8.4, "100 K": 19.4, "200 K": 34.5, "298 K": 44.0, "600 K": 61.1, "1000 K": 73.8}, "isochoric_heat_capacity_J_per_K_mol_atoms": {"50 K": 11.9, "100 K": 19.5, "200 K": 23.3, "298 K": 24.2, "600 K": 24.8, "1000 K": 24.9}, "isochoric_specific_heat_at_298_K_J_per_g_K": 0.223, "mean_on_site_force_constant_N_per_m": {"Cu": 66, "In": 107, "Te": 115}, "rms_displacement_along_one_axis_at_298_K_Å": {"Cu": 0.139, "In": 0.131, "Te": 0.118}, "rms_displacement_along_one_axis_at_0_K_Å": {"Cu": 0.053, "In": 0.045, "Te": 0.041}, "rms_displacement_by_axis_at_298_K_Å": {"Cu": {"a": 0.132, "b": 0.145, "c": 0.141}, "In": {"a": 0.136, "b": 0.124, "c": 0.133}, "Te": {"a": 0.119, "b": 0.115, "c": 0.12}}}, "measured": ["Measured on CuInTe2 (I-42d): Debye temperature 191 K (calorimetric, low-temperature heat capacity).", "Measured on CuInTe2 (I-42d): Debye temperature 197.5 K (polycrystal, from elastic constants, pulse-echo overlap sound velocities).", "Measured on CuInTe2 (chalcopyrite, I-42d): Debye temperature 195 K.", "Measured on CuInTe2 (I-42d): standard entropy 180.8 J/(mol K) (298 K, integrated from measured Cp, low-temperature calorimetry)."], "ground_state": {"method": "r²SCAN+rVV10", "program": "dft", "energy_above_hull_meV_per_atom": 49, "magnetic_order": "none"}, "notes_on_the_results": {"notes": ["For the interpolation, each force constant is shared among its pair's periodic images, with weights that fall as the seventh power of their distance, and the shares are then adjusted to meet Born and Huang's conditions of rotational invariance and zero stress. That leaves the modes at the superlattice's own wavevectors as they were calculated.", "The zone's boundary is listed only where a wave doubles the cell. The softest mode there has 62% of its kinetic energy on Te and 29% on Cu, and moves the atoms mostly along a.", "It's calculated as a metal, without LO–TO splitting, so if the real crystal has a gap, the top of each band of modes may be too low.", "The dispersion's lines are in the reciprocal axes of the conventional cell, and run from Γ up to the wave that doubles the primitive cell. A point with * is interpolated, which is least sure for the lowest branches, and can make a real mode imaginary, or an imaginary one real. On a superlattice under 10 Å across, a low mode with * can be off by half or more, as one was in our test of HfVGe.", "The remaining notes are on the crystal's structure and ground state.", "The crystal lies 49 meV per atom above another structure of this formula, a measured one (COD 1542207) in space group I-42d."]}, "run_times": {"this_property": ["r²SCAN+rVV10 single point, 74 runs: from 12 s (8 atoms, 384 k-points) to 2.0 min (16 atoms, 432 k-points) on 16 vCPUs, summing to 60 min.", "phonopy, phonon spectrum and thermal properties from given force constants (8 atoms): 1 s on 4 vCPUs (AMD EPYC).", "phonopy, phonon spectrum and thermal properties from given force constants (8 atoms): 1 s on 1 vCPU (Intel Xeon).", "phonopy, phonon density of states from given force constants (8 atoms): 1 s on 1 vCPU (Intel Xeon).", "phonopy, phonon dispersion from given force constants (8 atoms): 1 s on 1 vCPU (Intel Xeon).", "Together these used 16 vCPU-hours."]}}